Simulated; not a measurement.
{"formula": "AlSiSe3", "space_group": "P-31m", "property": "point defect", "of": {"defect": "F on Se's site"}, "method": {"name": "HSE06 supercell at one k-point, with the atoms held where r²SCAN+rVV10 left them after a search in PBEsol, and corrected for its size", "program": "VASP 6.6.1, with our DFT code for the band gap and the permittivities, and pydefect 0.10.1 for the correction"}, "notes": ["Charges from +1 to −1 were calculated, in a supercell of 60 atoms whose images lie 10.9 Å apart. There, at one mean-value k-point, away from Γ, VASP relaxed eleven defect structures with PBEsol, and then, with r²SCAN+rVV10, the best at each charge that the defect held. A relaxation stops, often at its first step in the second functional, once it is predicted to gain under 4 meV more in the first or 8 meV in the second, and that gain is counted. One that runs out of steps may have up to 50 meV left. The size correction (after Kumagai and Oba) uses a static permittivity of 5.2 to 13.8 by axis.", "Only the nearest neighbours are listed, so longer bonds may be left out.", "The remaining notes are on the crystal's structure and ground state.", "The gap in r²SCAN+rVV10 is typically 20 to 30% too narrow, by our tests."], "caution": "Some of these results are doubtful; see the notes after them.", "structure": {"cell": {"a": 6.278, "c": 6.681}, "sites": [["Al", "2c", "1/3", "2/3", 0], ["Si", "2e", 0, 0, 0.1672], ["Se", "6k", 0.3541, 0, 0.2447]], "relaxed_in": "r²SCAN+rVV10", "starting_structure": "a calculated one, made by putting other elements into a structure from the Materials Project or the Crystallography Open Database and relaxing it with the learned potential PET-OMat"}, "values": {"host_band_gap_eV": 2.51, "stable_charges": [1, -1], "transition_levels": [{"charges": "+1/-1", "above_valence_band_eV": 1.44, "below_conduction_band_eV": 1.07}]}, "ground_state": {"method": "r²SCAN+rVV10", "program": "our DFT code", "energy_above_hull_meV_per_atom": 1, "magnetic_order": "none"}, "notes_on_the_results": {"notes": ["VASP then ran HSE06 on three of the defect's structures and on the perfect cell, with the atoms held. Those are the states that were stable in r²SCAN or might become so, and the hybrid hasn't tested any other charge. The valence-band top is the perfect cell's highest level, moved by r²SCAN's step from its k-point to the true top, and the gap of 2.5 eV is HSE06's by our DFT code.", "As the Fermi level rises through the gap, the defect's charge goes from +1 to −1. (+1/−1) lies 1.44 eV above the valence-band top and 1.07 eV below the conduction-band bottom. It takes more than one electron at once (negative U), and there the charge 0 lies 0.18 eV higher.", "Counting from the valence-band top, the study from r²SCAN+rVV10's energies, in the same gap, has (+1/−1) at 1.34 eV.", "At a charge of +1, it has 1 Si at 1.62 Å, where Se had 1 Si at 2.28 Å and 2 Al at 2.61 Å (of which 2 Al are now 3.70 Å away), and lies 1.0 Å off the site. At a charge of −1, it has 2 Al at 1.89 Å, where Se had 1 Si at 2.28 Å and 2 Al at 2.61 Å (of which 1 Si is now 2.95 Å away), and lies 1.1 Å off the site, and 2 Si atoms have moved 0.6 to 0.7 Å off their sites.", "HSE06 often makes so wide a gap too narrow, by a few tenths of an eV or, in the widest, by over 2 eV, so levels may lie further from one edge or both than is given, and one just inside the true gap may be missed."], "on_the_method": {"known_error": "Twenty donors' levels were 0.13 eV from measured ones on average, but the eight deeper than 0.1 eV were 0.3 off and the worst 1.2."}}, "run_times": {"this_property": ["Our DFT code, r²SCAN single point, 2 runs (10 atoms): 6 s (4×4×4 k-mesh) and 8 s (192 k-points) on 4 vCPUs.", "Our DFT code, r²SCAN single point with band energies, 3 runs (10 atoms, 4×4×4 k-mesh): from 7 s (bands at 36 k-points) to 23 s (bands at 54 k-points) on 4 vCPUs, summing to 46 s.", "Our DFT code, HSE06 single point with band energies (10 atoms, 4×4×4 k-mesh, bands at 3 k-points): 48 s on 16 vCPUs (AMD EPYC).", "Our DFT code, r²SCAN single point with band energies (10 atoms, 96 k-points, bands at 4 k-points): 12 s on 4 vCPUs (Intel Xeon).", "Our DFT code, r²SCAN DFPT Γ-point phonons, permittivity and Born charges with their ground state (10 atoms, 81 k-points, 375-point k-mesh for the density and further k-points of its own for the field's response): 44 s on 16 vCPUs (AMD EPYC).", "pydefect, finite-size charge corrections, 12 runs: 2 to 3 s each on 4 vCPUs, summing to 27 s.", "Its runs, timed or not, include those on the perfect crystal, and the semilocal search for the defect's structures."]}}